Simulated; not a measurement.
{"formula": "BaMn2Sb2", "space_group": "I4/mmm", "property": "sound speeds, the Debye temperature, and rough estimates of the thermal conductivity", "method": {"name": "Christoffel's equation for sound, starting from the crystal as relaxed in revPBE", "program": "dft", "run_in": "revPBE", "by_quantity": ["Debye temperature, longitudinal speed of sound, transverse speed of sound: revPBE, from the elastic constants"], "in_general": "The elastic constants, from strained cells in the ground state's own method, give the speeds and the Debye temperature. Cahill's model gives the conductivity of a glass, and Slack's formula a rough one for the crystal, with no scattering calculated and the anharmonicity guessed from Poisson's ratio. In our test on 51 measured crystals, with r²SCAN's elastic constants, Slack's was typically off by a factor of 2.6, either way. The ground state's own program gives the stresses. Our own scripts fit the elastic constants to them, and apply the published formulas."}, "values": {"longitudinal_sound_speed_of_a_polycrystal_in_km/s": 3.21, "shear_sound_speed_of_a_polycrystal_in_km/s": 1.77, "Debye_mean_of_the_sound_speeds_in_km/s": 1.95, "highest_sound_speed_in_any_direction_in_km/s": 3.54, "lowest_sound_speed_in_any_direction_in_km/s": 1.55, "acoustic_impedance_of_a_polycrystal_in_MRayl": 18.6, "Debye_temperature_from_the_elastic_constants_in_K": 191, "least_lattice_thermal_conductivity_at_300_K_by_Cahill's_model_in_W/(m_K)": 0.39, "lattice_thermal_conductivity_at_300_K_by_Slack's_formula_in_W/(m_K)": 2.7}, "structure": {"cell": {"a": 4.432, "c": 14.329}, "sites": [["Ba", "2a", 0, 0, 0], ["Mn", "4d", 0, 0.5, 0.25], ["Sb", "4e", 0, 0, 0.3627]], "relaxed_in": "revPBE", "starting_structure": "a calculated one from the Materials Project"}, "notes_on_the_results": {"notes": ["Sound, from the elastic constants by the DFT code's revPBE: in a polycrystal 3.21 km/s lengthwise and 1.77 in shear, from a bulk modulus of 35.3 GPa, a shear modulus of 18.1 GPa and a density of 5.79 g/cm³. Its acoustic impedance is 18.6 MRayl.", "The three waves' speeds in km/s are 3.54, 1.80 and 1.69 along a; 2.85, 1.69 and 1.69 along c. Over all directions they range from 1.55 to 3.54.", "Debye temperature: 191 K, from a mean speed of 1.95 km/s, which is over the single crystal's directions and weights the slowest waves most.", "Cahill's model gives 0.39 W/(m K) at 300 K for the conductivity that its lattice would have as a glass, which is roughly the least that it could have.", "Slack's formula gives 2.7 W/(m K) at 300 K, for 5 atoms in the primitive cell and a Grüneisen parameter of 1.66, which is only guessed from Poisson's ratio, 0.28. No scattering of phonons was calculated."]}, "run_times": {"this_calculation": ["revPBE relaxation in a fixed cell for the elastic constants, 5 runs (5 atoms, 15×15×15 k-mesh, spin-polarised): from 51 s (1 step) to 4.2 min (4 steps) on 16 vCPUs, summing to 12 min."]}}